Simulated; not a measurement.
{"formula": "Ca2MgIr2Sn3", "space_group": "Cm", "property": "Mössbauer parameters", "of": {"nucleus": "119Sn"}, "method": {"name": "r²SCAN", "program": "dft", "known_error": "In our tests its isomer shifts missed 27 measured ones by 0.12 mm/s on average, and its splittings were typically a quarter off, and too large for tin(II)."}, "notes": ["The parameters are for atoms at rest. Velocities are for the γ ray of 23.87 keV. The splitting has the sign of eQVzz, for the excited level's tabulated quadrupole moment Q of −132 mb (Stone, IAEA, INDC(NDS)-0833, 2021). A site's number counts its element's sites in the structure's order.", "The isomer shift is against CaSnO₃ or SnO₂, from the density at the nucleus by a straight line that is fitted to the measured shifts of 27 sites. How well it ranks similar crystals hasn't been tested.", "Spin–orbit coupling is left out, which can move the gradients at and beside Ir and Sn. In our tests it moved some heavy elements' by next to nothing, and Bi's in Bi₂Se₃ by over half."], "structure": {"cell": {"a": 10.621, "b": 4.377, "c": 7.647, "beta": 90.49}, "sites": [["Ca", "2a", 0, 0, 0], ["Ca", "2a", 0.1323, 0, 0.5022], ["Mg", "2a", 0.4094, 0, 0.3038], ["Ir", "2a", 0.2799, 0, 0.9929], ["Ir", "2a", 0.8539, 0, 0.5104], ["Sn", "2a", 0.4212, 0, 0.6962], ["Sn", "2a", 0.7132, 0, 0.8049], ["Sn", "2a", 0.722, 0, 0.2064]], "relaxed_in": "r²SCAN", "starting_structure": "a calculated one from the Open Quantum Materials Database"}, "values": {"sites": {"Sn1": {"isomer_shift_mm_per_s": 1.76, "quadrupole_splitting_mm_per_s": -1.39, "Vzz_1e21_V_per_m2": 16.8, "asymmetry": 0.15, "Vzz_axis": "at 73° to its shortest bond (to Ir)"}, "Sn2": {"isomer_shift_mm_per_s": 1.8, "quadrupole_splitting_mm_per_s": -1.19, "Vzz_1e21_V_per_m2": 13.5, "asymmetry": 0.64, "Vzz_axis": "along a"}, "Sn3": {"isomer_shift_mm_per_s": 1.66, "quadrupole_splitting_mm_per_s": -0.59, "Vzz_1e21_V_per_m2": 6.65, "asymmetry": 0.67, "Vzz_axis": "at 80° to its shortest bond (to Ir)"}}, "mean_isomer_shift_mm_per_s": 1.74}, "ground_state": {"method": "r²SCAN", "program": "dft", "energy_above_hull_meV_per_atom": 0, "magnetic_order": "none"}, "notes_on_the_results": {"notes": ["By Löwdin's projections, Sn1's valence shell holds 1.42 s and 2.92 p electrons, of which the p orbital along the axis of Vzz holds 0.85 electrons, and the two across it 1.03 each on average; Sn2's valence shell holds 1.40 s and 2.79 p electrons, of which the p orbital along the axis of Vzz holds 0.85 electrons, and the two across it 0.97 each on average; Sn3's valence shell holds 1.44 s and 3.21 p electrons, of which the p orbital along the axis of Vzz holds 1.12 electrons, and the two across it 1.05 each on average. These counts move charge from anions to cations, so they compare only between sites with like neighbours, and to about 0.03 electron. In our tests an imbalance of under 0.2 electron followed the gradient poorly. In a few test crystals an s electron was worth about +3.6 mm/s of shift, and a p electron −0.4."]}, "run_times": {"this_property": ["r²SCAN single point with electric field gradients, 2 runs (8 atoms): 27 s (1,080 k-points) and 50 s (2,240 k-points) on 16 vCPUs (AMD EPYC).", "r²SCAN single point (8 atoms, 540 k-points): 22 s on 16 vCPUs (AMD EPYC).", "Together these used 26 vCPU-minutes."]}}